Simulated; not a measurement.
{"formula": "NbOI2", "space_group": "C2", "property": "band gap", "method": {"name": "HSE06, without phonons or spin–orbit coupling, but for the values that name the coupling", "program": "dft", "known_error": "We have no test on such crystals, and in our tests on other compounds of early transition metals HSE06 was usually wider than the measured gap, mostly an edge of absorption, by 0.4 to 1.0 eV."}, "notes": ["The change that spin–orbit coupling makes to the gap is from HSE06 made self-consistent with it.", "Coordinates of k are in the reciprocal axes of the conventional cell."], "structure": {"cell": {"a": 15.341, "b": 3.898, "c": 7.527, "beta": 105.36}, "sites": [["Nb", "4c", 0.0005, 0, 0.2924], ["O", "4c", 0.0008, 0.4703, 0.2877], ["I", "4c", 0.1275, 0.9622, 0.0677], ["I", "4c", 0.1546, 0.9665, 0.5856]], "relaxed_in": "r²SCAN+rVV10", "starting_structure": "a calculated one from the Materials Project"}, "values": {"band_gap_eV": 1.69, "gap_type": "indirect", "valence_top_at": "zone-boundary point k = (1, 0, 0)", "conduction_bottom_at": "zone-boundary point k = (1, 0, −0.5)", "least_direct_gap_eV": 1.76, "least_direct_gap_at": "zone-boundary point k = (1, 0, 0)", "band_gap_with_spin_orbit_eV": 1.62, "least_direct_gap_with_spin_orbit_eV": 1.69}, "measured": ["Measured on NbI2O (C2): optical gap 1.74 eV (nanostructure, 100 nm, optical absorption)."], "ground_state": {"method": "r²SCAN+rVV10", "program": "dft", "energy_above_hull_meV_per_atom": 0, "band_gap_eV": 1.06, "band_gap_with_spin_orbit_eV": 1.01, "magnetic_order": "none"}, "run_times": {"this_property": ["HSE06 single point with band energies, 2 runs (8 atoms): 18 s (30 k-points, bands at 1 k-point) and 50 s (80 k-points, bands at 4 k-points) on 16 vCPUs (AMD EPYC).", "HSE06+SOC single point with band energies (8 atoms, 30 k-points, bands at 1 k-point): 2.1 min on 16 vCPUs (AMD EPYC).", "Together these used 52 vCPU-minutes."]}}